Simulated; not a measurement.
{"material": "Ir on GaSb(001)", "family": "semiconductors under one contact", "design": {"semiconductor": "GaSb", "face": "(001)", "contact": "Ir"}, "name": "Ir on GaSb(001)", "semiconductor": "GaSb", "semiconductor_face": "(001)", "contact": "Ir", "contact_structure": "fcc", "contact_space_group": "Fm-3m", "spin": "none, so any magnetic order is left out", "terminating_element": null, "segregated_element": null, "method": "Periodic cells of alternating semiconductor and contact, each with two interfaces and its own orientation of the contact, which takes the strain. The learned potential PET-MAD chose each cell's endings and arrangement. Our DFT code then relaxed all but the semiconductor's middle in r²SCAN (PAW, 480 eV). A barrier joins r²SCAN's Fermi level to the bulk's HSE06 band edges through the electrostatic potential in that middle, with spin–orbit coupling in the valence edge. It and the interface energy are means of the cell's two interfaces. The interface energy is against the bulk semiconductor and the strained contact, whose strain energy is the learned potential's, at the chemical potentials given, which are in the middle of any range that is left free, and against the pure element for any added atoms. That with no reservoir has each cell at the potentials that favour it least, of those that the two crystals allow. A relaxation has settled once its forces are under 0.12 eV/Å and the next step promises under 0.03 eV, or once they are under 0.35 eV/Å and two steps have gained under 0.03 eV.", "check_against_measurements": {"summary": "The calculated electron barriers were compared with 84 published values, for cleanly laid metals and a few silicides on 16 semiconductors, and their difference between two semiconductors under one contact was 0.42 eV off (root mean square), or 0.38 eV without two partly finished cases. Diamond, SiC, GaN and ZnO were then set aside, as their barriers had been 0.6 to 1.2 eV off in separate checks of changing the contact, and on the other eleven it was 0.30 eV off, against 0.58 eV for predicting none, with barriers that were 0.16 eV too low on average, and nearly 0.4 eV on ZnS, ZnTe and CdTe. The difference between two contacts on one III–V crystal was worse than predicting none, and so was that between two nitrides or other such compounds on Si or Ge. On Ge, counting a later comparison, six of the seven contacts that were calculated under 0.35 eV measure 0.49 to 0.60. The ordered alloys, InAs, GaSb, AlSb, AlP, BP, BAs, BeTe, CdSe, the polar faces of CdS, compound contacts on any of these but Si and Ge, hole barriers, interface energies and the effect of changing the face are unchecked.", "properties": {"electron barrier": {"bar": "missed, with an error in a change of 0.42 eV, against a bar of 0.40 and 1.50 for predicting no change, once two partly finished cases are counted", "least_change_taken_as_resolved": "0.45 eV"}}, "failed": {"a barrier's change between two contacts on one III–V crystal": "an error in a change of 0.22 eV, against a bar of 0.40 and 0.17 for predicting no change", "a barrier's change between two nitrides or other such compounds on Si or Ge": "an error in a change of 0.36 eV, against a bar of 0.40 and 0.26 for predicting no change"}}, "notes": ["every interface is clean and at 0 K; the search lets the outer 3 to 4 Å of each crystal mix, which for a reactive metal can take up most or all of the contact, as that may be only 11 Å thick", "the search is short and can miss the lowest arrangement, and the barriers have no image lowering or band bending", "the k-mesh is shifted to leave out the zone's centre, so states at a band's very edge aren't sampled; a negative barrier means that the Fermi level lies in the band, and its size is rough", "VASP supplied the band edges' small steps from the k-mesh to the true extrema, and the spin–orbit shift"], "caution": "Some of these results are doubtful; see the notes after them.", "electron_barrier_eV": 0.58, "hole_barrier_eV": -0.04, "hse06_band_gap_eV": 0.54, "interface_energy_J_per_m2": 0.62, "interface_energy_with_no_reservoir_J_per_m2": 0.73, "values_are": "means over the cells", "cells_without_a_result": 0, "barrier_standard_error_eV": 0.14, "barrier_standard_error_is": "from the 0.14 eV by which such a contact's cells usually scatter", "chemical_potentials_against_the_elements_eV": {"Ga": -0.23, "Sb": -0.23, "Ir": 0.0}, "cells": [{"contact_face": "(100)", "contact_strains_percent": [0.9, 0.9], "area_angstrom2": 37.6, "formula": "Ga18Ir35Sb16", "electron_barrier_eV": 0.58, "hole_barrier_eV": -0.04, "interface_energy_J_per_m2": 0.62, "k_mesh": [4, 4, 1], "largest_force_eV_per_angstrom": 0.075, "relaxation_settled": true, "thickest_mixed_layer_angstrom": 2.0, "contact_atoms": 35, "contact_atoms_over_3.6_angstrom_from_the_semiconductors": 15, "structure_from_the_learned_potential": {"lattice_angstrom": [[4.336, 4.336, 0.0], [-4.336, 4.336, 0.0], [0.247, 1.084, 37.768]], "species": ["Ir", "Ir", "Ir", "Ir", "Ir", "Ir", "Ir", "Ir", "Ir", "Ga", "Ga", "Ir", "Sb", "Sb", "Ga", "Ga", "Sb", "Sb", "Ga", "Ga", "Sb", "Sb", "Ga", "Ga", "Sb", "Sb", "Ga", "Ga", "Sb", "Sb", "Ga", "Ga", "Sb", "Sb", "Ga", "Ga", "Sb", "Sb", "Ga", "Ga", "Sb", "Sb", "Ir", "Ga", "Ga", "Ir", "Ir", "Ir", "Ir", "Ir", "Ir", "Ir", "Ir", "Ir", "Ir", "Ir", "Ir", "Ir", "Ir", "Ir", "Ir", "Ir", "Ir", "Ir", "Ir", "Ir", "Ir", "Ir", "Ir"], "cartesian_positions_angstrom": [[-1.335, 7.16, -14.292], [-2.21, 4.52, -14.292], [-0.45, 1.049, -14.291], [0.408, 3.652, -14.277], [1.237, 6.274, -14.262], [-1.301, 2.756, -12.44], [2.144, 4.583, -12.398], [-0.518, 5.443, -12.395], [1.279, 1.944, -12.382], [0.422, 8.063, -12.18], [0.357, 3.763, -10.699], [-2.158, 4.229, -10.324], [-1.542, 6.759, -10.229], [2.405, 5.888, -10.06], [-3.941, 4.424, -8.654], [-0.481, 4.323, -8.341], [0.003, 2.144, -6.885], [-0.007, 6.576, -6.933], [-2.168, 2.168, -5.366], [2.168, 2.168, -5.366], [-2.168, 4.336, -3.833], [2.168, 4.336, -3.833], [0.0, 0.0, -2.3], [0.0, 4.336, -2.3], [0.0, 2.168, -0.766], [0.0, 6.504, -0.766], [-2.168, 2.168, 0.766], [2.168, 2.168, 0.766], [-2.168, 4.336, 2.3], [2.168, 4.336, 2.3], [0.0, 0.0, 3.833], [0.0, 4.336, 3.833], [0.0, 2.168, 5.366], [0.0, 6.504, 5.366], [-2.195, 2.2, 6.91], [2.196, 2.146, 6.918], [2.19, 4.343, 8.413], [-2.233, 4.331, 8.495], [0.026, 3.856, 9.892], [-0.1, 0.407, 10.184], [-1.561, 6.73, 11.611], [-2.429, 2.779, 11.767], [0.094, 2.165, 11.874], [0.554, 4.694, 12.237], [-3.744, 4.747, 13.72], [2.37, 5.614, 13.934], [-1.127, 3.817, 13.94], [-0.268, 6.476, 13.953], [1.56, 3.031, 13.984], [-1.961, 5.57, 15.812], [0.662, 4.741, 15.825], [-0.205, 2.125, 15.835], [3.264, 3.886, 15.839], [-2.848, 3.001, 15.842], [2.392, 5.61, 17.743], [1.516, 3.005, 17.74], [-3.666, 4.749, 17.715], [-0.216, 6.48, 17.742], [-1.085, 3.881, 17.743], [0.652, 4.746, 19.657], [-0.19, 2.153, 19.655], [3.243, 3.906, 19.654], [-1.94, 5.592, 19.661], [-2.841, 2.999, 19.66], [-1.087, 3.878, 21.576], [2.386, 5.611, 21.573], [1.518, 3.002, 21.574], [-3.681, 4.725, 21.601], [-0.21, 6.478, 21.57]]}, "structure_relaxed_in_r2scan": {"lattice_angstrom": [[4.336, 4.336, 0.0], [-4.336, 4.336, 0.0], [0.299, 1.082, 37.724]], "species": ["Ir", "Ir", "Ir", "Ir", "Ir", "Ir", "Ir", "Ir", "Ir", "Ga", "Ga", "Ir", "Sb", "Sb", "Ga", "Ga", "Sb", "Sb", "Ga", "Ga", "Sb", "Sb", "Ga", "Ga", "Sb", "Sb", "Ga", "Ga", "Sb", "Sb", "Ga", "Ga", "Sb", "Sb", "Ga", "Ga", "Sb", "Sb", "Ga", "Ga", "Sb", "Sb", "Ir", "Ga", "Ga", "Ir", "Ir", "Ir", "Ir", "Ir", "Ir", "Ir", "Ir", "Ir", "Ir", "Ir", "Ir", "Ir", "Ir", "Ir", "Ir", "Ir", "Ir", "Ir", "Ir", "Ir", "Ir", "Ir", "Ir"], "cartesian_positions_angstrom": [[-1.373, 7.128, -14.29], [-2.251, 4.498, -14.282], [-0.492, 1.044, -14.292], [0.36, 3.621, -14.244], [1.21, 6.25, -14.262], [-1.335, 2.722, -12.416], [2.103, 4.552, -12.404], [-0.551, 5.38, -12.406], [1.246, 1.916, -12.367], [0.412, 8.036, -12.259], [0.386, 3.764, -10.676], [-2.139, 4.129, -10.286], [-1.493, 6.669, -10.263], [2.421, 5.75, -10.014], [-3.92, 4.437, -8.605], [-0.532, 4.335, -8.301], [0.02, 2.164, -6.875], [-0.013, 6.597, -6.93], [-2.168, 2.168, -5.366], [2.168, 2.168, -5.366], [-2.168, 4.336, -3.833], [2.168, 4.336, -3.833], [0.0, 0.0, -2.3], [0.0, 4.336, -2.3], [0.0, 2.168, -0.766], [0.0, 6.504, -0.766], [-2.168, 2.168, 0.766], [2.168, 2.168, 0.766], [-2.168, 4.336, 2.3], [2.168, 4.336, 2.3], [0.0, 0.0, 3.833], [0.0, 4.336, 3.833], [0.0, 2.168, 5.366], [0.0, 6.504, 5.366], [-2.2, 2.221, 6.883], [2.192, 2.161, 6.913], [2.168, 4.383, 8.392], [-2.27, 4.338, 8.487], [0.007, 3.816, 9.839], [-0.13, 0.44, 10.149], [-1.43, 6.781, 11.56], [-2.346, 2.858, 11.8], [0.192, 2.22, 11.832], [0.545, 4.748, 12.221], [-3.722, 4.765, 13.803], [2.389, 5.604, 13.915], [-1.075, 3.808, 13.947], [-0.244, 6.461, 13.954], [1.586, 3.022, 13.965], [-1.938, 5.568, 15.815], [0.682, 4.717, 15.793], [-0.196, 2.112, 15.832], [3.268, 3.866, 15.833], [-2.826, 2.99, 15.836], [2.405, 5.58, 17.727], [1.517, 2.981, 17.73], [-3.654, 4.722, 17.716], [-0.191, 6.451, 17.728], [-1.071, 3.87, 17.728], [0.661, 4.724, 19.636], [-0.186, 2.123, 19.636], [3.258, 3.872, 19.632], [-1.929, 5.575, 19.64], [-2.82, 2.976, 19.636], [-1.078, 3.868, 21.542], [2.393, 5.574, 21.543], [1.524, 2.98, 21.545], [-3.673, 4.704, 21.557], [-0.189, 6.454, 21.542]]}}], "notes_on_the_results": {"notes": ["in its cell the two crystals have mixed, so the interface isn't abrupt: the barrier there is that of the mixed layer found, and not of the contact's own crystal and face, and the interface energy includes the heat of that reaction, as far as this thin cell and short search let it go", "the search could add or remove atoms at the chemical potentials given, as if from a reservoir, and the interface energy includes what that gained; had the two crystals been their only source, with pure elements left over, the same cells would give 0.73 J/m², or less if those elements reacted in turn", "the calculated gap is 0.2 to 0.4 eV narrower than the measured one"]}, "run_times": ["structure search with the learned potential PET-MAD (69 atoms): 397 s on 16 vCPUs (AMD EPYC).", "r²SCAN relaxation in our DFT code (69 atoms): 57 s on 16 vCPUs (AMD EPYC).", "r²SCAN single point in our DFT code (69 atoms): 223 s on 16 vCPUs (Intel Xeon)."]}